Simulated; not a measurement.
{"material": "Ta(110) on TaSi₂(11−21) (C40 structure)", "family": "metal films on ceramics with which they would react", "design": {"metal": "Ta(110)", "substrate": "TaSi2(11-21)"}, "interface": "Ta(110) on TaSi₂(11−21) (C40 structure)", "metal_structure": "bcc", "model": "A clean film on a clean face, at 0 K. It is strained to a common cell with at least six of its atoms to a layer, and never to a smaller one or a multiple of that, even where the two lattices match, so it usually meets the face at many different sites. The work of adhesion is the work to part them, or twice the metal's surface energy if that is less. The contact angle follows from it by the Young–Dupré equation.", "method": "r²SCAN+rVV10 with PAW at 450 eV, in the DFT code. The learned potential PET-MAD searched for the face's reconstruction and the film's placing, and DFT relaxed the lowest that it found, with the ceramic's lower half held and the film's outer layers rigid. There is no dipole correction. Each material's crystal and surface energy, and an insulator's band edges, were calculated once beforehand, and aren't among this design's timed runs.", "check_against_measurements": {"summary": "This method failed its check. On 45 pairs that would react, changes in the work of adhesion were 1.3 J/m² from those of liquid drops, mostly read at second hand, where 0.45 was allowed and predicting none gives 0.94. Under half of the large changes had the right sign. The drops' works were divided by 0.78, for temperature. A real drop lies on the products of its reaction, while this film lies on the unreacted crystal. The angle was not scored, and the height and any barrier are unchecked.", "properties": {}}, "work_of_adhesion_J_per_m2": 4.34, "work_to_part_J_per_m2": 4.34, "work_to_part_before_sides_relax_J_per_m2": 4.84, "work_to_part_by_PET_MAD_J_per_m2": 4.05, "given_back_as_sides_relax_J_per_m2": {"film": 0.22, "ceramic": 0.28}, "contact_angle_degrees": 59, "metal_surface_energy_J_per_m2": 2.86, "ceramic_surface_energy_mean_of_both_faces_J_per_m2": 2.35, "first_layer_above_highest_ceramic_atom_angstrom": 1.93, "first_layer_to_nearest_ceramic_atom": {"Ta–Si": {"least_angstrom": 2.5, "mean_angstrom": 2.67, "film_atoms": 15, "film_atoms_near_the_least": 13, "near_means_within_angstrom": 0.35}, "Ta–Ta": {"least_angstrom": 2.63, "mean_angstrom": 3.06, "film_atoms": 15, "film_atoms_near_the_least": 6, "near_means_within_angstrom": 0.35}}, "in_the_top_angstrom_of_a_cell_of_the_bare_face": "6 Si and 3 Ta", "area_angstrom2": 115.2, "film_principal_strains": [0.0115, -0.0114], "angle_as_laid_between_film_shortest_in_plane_bond_and_face_shortest_repeat_degrees": 19.5, "k_mesh": [3, 2, 1], "crystals": ["TaSi₂ is indexed in P6422, with a = 4.767 Å, c = 6.556 Å, as DFT relaxed it. It started from the Crystallography Open Database's entry 1532207, which PET-MAD relaxed first."], "structure_relaxed_by_PET_MAD": {"cell_angstrom": [[8.105, 0.0, 0.0], [-0.304, 14.21, 0.0], [0.0, 0.0, 27.565]], "elements": ["Si", "Si", "Ta", "Ta", "Si", "Si", "Ta", "Ta", "Si", "Si", "Si", "Si", "Si", "Si", "Ta", "Ta", "Si", "Si", "Si", "Si", "Ta", "Ta", "Si", "Si", "Ta", "Ta", "Si", "Si", "Si", "Si", "Si", "Si", "Ta", "Ta", "Si", "Si", "Si", "Si", "Ta", "Ta", "Si", "Si", "Ta", "Ta", "Si", "Si", "Si", "Si", "Si", "Si", "Ta", "Ta", "Si", "Si", "Si", "Si", "Ta", "Ta", "Si", "Si", "Ta", "Ta", "Si", "Si", "Si", "Si", "Si", "Si", "Ta", "Ta", "Si", "Si", "Ta", "Ta", "Ta", "Ta", "Ta", "Ta", "Ta", "Ta", "Ta", "Ta", "Ta", "Ta", "Ta", "Ta", "Ta", "Ta", "Ta", "Ta", "Ta", "Ta", "Ta", "Ta", "Ta", "Ta", "Ta", "Ta", "Ta", "Ta", "Ta", "Ta", "Ta", "Ta", "Ta", "Ta", "Ta", "Ta", "Ta", "Ta", "Ta", "Ta", "Ta", "Ta", "Ta", "Ta", "Ta", "Ta", "Ta", "Ta", "Ta", "Ta", "Ta", "Ta", "Ta", "Ta", "Ta", "Ta", "Ta", "Ta", "Ta", "Ta"], "positions_angstrom": [[6.675, 4.74, 5.5], [2.47, 11.846, 5.5], [0.03, 2.428, 5.718], [3.931, 9.533, 5.718], [1.453, 0.162, 5.658], [5.353, 7.267, 5.658], [1.06, 5.326, 5.982], [4.961, 12.43, 5.982], [3.996, 0.518, 5.812], [7.897, 7.623, 5.812], [2.499, 3.129, 5.872], [6.399, 10.234, 5.872], [5.675, 2.537, 6.167], [1.47, 9.642, 6.167], [4.274, 4.926, 6.389], [0.069, 12.031, 6.389], [7.098, 0.098, 6.205], [2.894, 7.203, 6.205], [1.434, 1.582, 7.733], [5.334, 8.687, 7.733], [6.715, 6.362, 7.795], [2.51, 13.466, 7.795], [-0.016, 4.035, 7.862], [3.884, 11.14, 7.862], [3.928, 2.273, 8.046], [7.829, 9.378, 8.046], [1.133, 6.946, 8.087], [5.033, 14.051, 8.087], [2.431, 4.708, 8.165], [6.332, 11.813, 8.165], [4.202, 6.522, 8.469], [-0.003, 13.627, 8.469], [7.039, 1.767, 8.523], [2.834, 8.872, 8.523], [5.671, 4.117, 8.577], [1.466, 11.222, 8.577], [0.035, 5.56, 10.022], [3.909, 12.677, 9.967], [1.431, 3.2, 10.047], [5.29, 10.325, 10.037], [2.85, 0.9, 10.049], [6.725, 8.04, 10.054], [2.442, 6.232, 10.469], [6.381, 13.341, 10.377], [3.914, 3.865, 10.398], [7.765, 10.954, 10.383], [5.252, 1.599, 10.329], [1.035, 8.665, 10.399], [7.052, 3.396, 10.709], [2.781, 10.508, 10.652], [5.675, 5.75, 10.741], [1.428, 12.832, 10.79], [0.409, 0.921, 10.793], [4.26, 8.048, 10.74], [2.923, 2.366, 12.124], [6.718, 9.599, 12.292], [4.282, 0.106, 12.167], [-0.085, 7.208, 12.291], [1.586, 5.026, 12.737], [5.266, 12.002, 12.356], [5.304, 3.186, 12.582], [1.03, 10.345, 12.562], [3.958, 5.51, 12.62], [-0.536, 12.629, 12.703], [6.683, 0.849, 12.419], [2.27, 7.948, 12.875], [1.879, 0.154, 13.106], [5.441, 7.353, 12.86], [0.444, 2.489, 12.876], [4.199, 9.68, 12.782], [7.35, 4.759, 13.102], [2.899, 12.042, 12.994], [9.076, 6.612, 14.961], [6.279, 5.806, 15.105], [11.731, 4.708, 15.005], [9.112, 9.353, 15.09], [6.403, 8.598, 14.913], [11.828, 7.578, 14.98], [8.96, 12.319, 14.954], [6.319, 11.348, 14.735], [11.621, 10.577, 15.187], [8.763, 15.245, 15.286], [6.174, 14.23, 14.843], [11.56, 13.484, 15.039], [9.072, 3.89, 15.176], [6.126, 17.147, 15.107], [11.398, 16.163, 14.789], [10.392, 5.736, 17.344], [7.68, 4.828, 17.413], [5.013, 3.834, 17.374], [10.398, 8.57, 17.378], [7.681, 7.65, 17.349], [4.98, 6.684, 17.379], [10.287, 11.435, 17.384], [7.613, 10.487, 17.294], [4.98, 9.513, 17.352], [10.214, 14.257, 17.406], [7.53, 13.306, 17.315], [4.905, 12.356, 17.306], [10.17, 17.082, 17.384], [7.412, 16.192, 17.438], [4.762, 15.198, 17.293], [9.03, 6.689, 19.735], [6.348, 5.742, 19.735], [11.772, 4.794, 19.735], [8.969, 9.531, 19.735], [6.287, 8.584, 19.735], [11.711, 7.636, 19.735], [8.908, 12.373, 19.735], [6.226, 11.426, 19.735], [11.65, 10.478, 19.735], [8.847, 15.215, 19.735], [6.166, 14.268, 19.735], [11.59, 13.32, 19.735], [9.09, 3.847, 19.735], [6.105, 17.11, 19.735], [11.529, 16.162, 19.735], [10.401, 5.742, 22.065], [7.719, 4.794, 22.065], [5.038, 3.847, 22.065], [10.34, 8.584, 22.065], [7.658, 7.636, 22.065], [4.977, 6.689, 22.065], [10.279, 11.426, 22.065], [7.598, 10.478, 22.065], [4.916, 9.531, 22.065], [10.218, 14.268, 22.065], [7.537, 13.32, 22.065], [4.855, 12.373, 22.065], [10.158, 17.11, 22.065], [7.476, 16.162, 22.065], [4.794, 15.215, 22.065]]}, "structure_relaxed_by_DFT": {"cell_angstrom": [[8.105, 0.0, 0.0], [-0.304, 14.21, 0.0], [0.0, 0.0, 27.565]], "elements": ["Si", "Si", "Ta", "Ta", "Si", "Si", "Ta", "Ta", "Si", "Si", "Si", "Si", "Si", "Si", "Ta", "Ta", "Si", "Si", "Si", "Si", "Ta", "Ta", "Si", "Si", "Ta", "Ta", "Si", "Si", "Si", "Si", "Si", "Si", "Ta", "Ta", "Si", "Si", "Si", "Si", "Ta", "Ta", "Si", "Si", "Ta", "Ta", "Si", "Si", "Si", "Si", "Si", "Si", "Ta", "Ta", "Si", "Si", "Si", "Si", "Ta", "Ta", "Si", "Si", "Ta", "Ta", "Si", "Si", "Si", "Si", "Si", "Si", "Ta", "Ta", "Si", "Si", "Ta", "Ta", "Ta", "Ta", "Ta", "Ta", "Ta", "Ta", "Ta", "Ta", "Ta", "Ta", "Ta", "Ta", "Ta", "Ta", "Ta", "Ta", "Ta", "Ta", "Ta", "Ta", "Ta", "Ta", "Ta", "Ta", "Ta", "Ta", "Ta", "Ta", "Ta", "Ta", "Ta", "Ta", "Ta", "Ta", "Ta", "Ta", "Ta", "Ta", "Ta", "Ta", "Ta", "Ta", "Ta", "Ta", "Ta", "Ta", "Ta", "Ta", "Ta", "Ta", "Ta", "Ta", "Ta", "Ta", "Ta", "Ta", "Ta", "Ta"], "positions_angstrom": [[6.675, 4.74, 5.5], [2.47, 11.846, 5.5], [0.03, 2.428, 5.718], [3.931, 9.533, 5.718], [1.453, 0.162, 5.658], [5.353, 7.267, 5.658], [1.06, 5.326, 5.982], [4.961, 12.43, 5.982], [3.996, 0.518, 5.812], [7.897, 7.623, 5.812], [2.499, 3.129, 5.872], [6.399, 10.234, 5.872], [5.675, 2.537, 6.167], [1.47, 9.642, 6.167], [4.274, 4.926, 6.389], [0.069, 12.031, 6.389], [7.098, 0.098, 6.205], [2.894, 7.203, 6.205], [1.434, 1.582, 7.733], [5.334, 8.687, 7.733], [6.715, 6.362, 7.795], [2.51, 13.466, 7.795], [-0.016, 4.035, 7.862], [3.884, 11.14, 7.862], [3.928, 2.273, 8.046], [7.829, 9.378, 8.046], [1.133, 6.946, 8.087], [5.033, 14.051, 8.087], [2.431, 4.708, 8.165], [6.332, 11.813, 8.165], [4.202, 6.522, 8.469], [-0.003, 13.627, 8.469], [7.039, 1.767, 8.523], [2.834, 8.872, 8.523], [5.671, 4.117, 8.577], [1.466, 11.222, 8.577], [0.028, 5.562, 10.011], [3.909, 12.679, 9.985], [1.448, 3.226, 10.048], [5.301, 10.337, 10.046], [2.865, 0.89, 10.059], [6.723, 8.034, 10.071], [2.452, 6.23, 10.462], [6.389, 13.32, 10.423], [3.936, 3.844, 10.394], [7.8, 10.938, 10.4], [5.276, 1.605, 10.376], [1.032, 8.67, 10.41], [7.055, 3.393, 10.703], [2.786, 10.494, 10.663], [5.682, 5.742, 10.795], [1.433, 12.84, 10.802], [0.41, 0.94, 10.763], [4.247, 8.061, 10.77], [2.914, 2.371, 12.168], [6.701, 9.596, 12.322], [4.286, 0.097, 12.202], [-0.069, 7.196, 12.289], [1.572, 4.955, 12.682], [5.262, 12.005, 12.449], [5.304, 3.19, 12.584], [1.04, 10.313, 12.567], [3.933, 5.55, 12.65], [-0.522, 12.643, 12.767], [6.71, 0.811, 12.46], [2.286, 7.889, 12.864], [1.881, 0.188, 13.072], [5.465, 7.388, 12.883], [0.441, 2.485, 12.878], [4.17, 9.664, 12.822], [7.338, 4.756, 13.094], [2.855, 12.042, 12.993], [9.079, 6.578, 14.967], [6.273, 5.795, 15.105], [11.732, 4.654, 15.002], [9.144, 9.305, 15.067], [6.413, 8.586, 14.961], [11.824, 7.526, 14.994], [8.974, 12.301, 14.97], [6.33, 11.346, 14.81], [11.636, 10.568, 15.211], [8.713, 15.212, 15.259], [6.125, 14.222, 14.872], [11.567, 13.462, 15.046], [9.073, 3.856, 15.177], [6.131, 17.144, 15.095], [11.434, 16.132, 14.852], [10.411, 5.712, 17.358], [7.692, 4.804, 17.422], [5.016, 3.812, 17.373], [10.406, 8.541, 17.354], [7.686, 7.622, 17.354], [4.99, 6.656, 17.375], [10.281, 11.408, 17.374], [7.62, 10.454, 17.301], [4.992, 9.479, 17.376], [10.219, 14.252, 17.407], [7.532, 13.272, 17.315], [4.91, 12.343, 17.33], [10.158, 17.058, 17.39], [7.414, 16.166, 17.426], [4.766, 15.176, 17.301], [9.035, 6.662, 19.671], [6.354, 5.715, 19.671], [11.778, 4.768, 19.671], [8.974, 9.504, 19.671], [6.293, 8.557, 19.671], [11.717, 7.61, 19.671], [8.914, 12.346, 19.671], [6.232, 11.399, 19.671], [11.656, 10.452, 19.671], [8.853, 15.188, 19.671], [6.171, 14.241, 19.671], [11.595, 13.294, 19.671], [9.096, 3.82, 19.671], [6.11, 17.083, 19.671], [11.534, 16.136, 19.671], [10.406, 5.715, 22.001], [7.725, 4.768, 22.001], [5.044, 3.82, 22.001], [10.346, 8.557, 22.001], [7.664, 7.61, 22.001], [4.983, 6.662, 22.001], [10.285, 11.399, 22.001], [7.603, 10.452, 22.001], [4.922, 9.504, 22.001], [10.224, 14.241, 22.001], [7.542, 13.294, 22.001], [4.861, 12.346, 22.001], [10.163, 17.083, 22.001], [7.482, 16.136, 22.001], [4.8, 15.188, 22.001]]}, "notes_on_the_results": {"warnings": ["By PET-MAD's energies of known phases, these two would react, by 0.40 eV an atom. This is their contact before any new phase has grown."]}, "run_times": ["search of a film's placings with PET-MAD (132 atoms): 74 s on 16 vCPUs (Intel Xeon).", "r²SCAN+rVV10 relaxation of a slab, 5 runs (60 to 132 atoms): 53 to 544 s each on 16 vCPUs (Intel Xeon)."]}